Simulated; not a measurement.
{"formula": "HfTcPtAl", "space_group": "F-43m", "property": "refractive index and optical absorption", "method": {"name": "r²SCAN by independent particles, moved to HSE06's gap, without excitons, local fields, phonons or spin–orbit coupling", "program": "dft"}, "notes": ["Optical spectrum by independent particles, in the DFT code with r²SCAN, without excitons, local fields, phonons or spin–orbit coupling. Every transition is moved up by 0.39 eV, which makes the least direct gap 0.50 eV, as in HSE06. That is also its band gap.", "The remaining notes are on the crystal's structure and ground state.", "The ground state's two gaps alone don't show whether spin–orbit coupling has inverted the bands.", "In an intermetallic compound, boride, carbide or silicide of a transition metal, the gap in r²SCAN can be too wide as well as too narrow."], "caution": "Some of these results are doubtful; see the notes after them.", "values": {"refractive_index_at_589_nm": null, "onset_of_direct_absorption_at_1_per_μm_eV": null}, "structure": {"cell": {"a": 6.316}, "sites": [["Hf", "4a", 0, 0, 0], ["Tc", "4c", 0.25, 0.25, 0.25], ["Pt", "4d", 0.75, 0.75, 0.75], ["Al", "4b", 0.5, 0.5, 0.5]], "relaxed_in": "r²SCAN", "starting_structure": "a calculated one from the Alexandria database"}, "ground_state": {"method": "r²SCAN", "program": "dft", "energy_above_hull_meV_per_atom": 21, "magnetic_order": "none"}, "notes_on_the_results": {"notes": ["The unshifted direct gap is under 0.15 eV. The dipoles grow as one over that gap, and a shift doesn't shrink them, so the absorption near the edge can be far too high. So none of the figures in these notes is given as a value.", "The transition across r²SCAN's least direct gap, at Γ, is allowed: its Kane energy 2|p|²/m is 3.01 eV, as a mean over polarisations. Both ends of the gap are degenerate there, and the Kane energy is for one state at one end, summed over those at the other. If their numbers differ, that one state is at the end with fewer.", "Averaged over polarisations, absorption reaches 1 per μm (10⁴ cm⁻¹) at 0.50 eV, which is at the band gap of 0.50 eV, and 10 per μm at 0.92 eV. At 589 nm (2.10 eV) it is 61 per μm.", "Up to 8 eV, the mean ε₂, smoothed by 0.1 eV, has peaks of 32 at 1.7 eV, 19 at 3.6 eV and 18 at 4.6 eV.", "With the ions held, the mean permittivity is 33.01 in the static limit, for a long-wave index of 5.75. At 589 nm the refractive index is 4.44. That photon's energy lies above the direct gap, so the index there is the real part of a complex one, and can change fast with the wavelength. The index doesn't rise from 656 nm to 486, where it is 4.84 and 3.89, so it has no Abbe number.", "Sunlight (AM1.5G) offers 66.7 mA/cm² above the band gap of 0.50 eV, of which a film 500 nm thick on a mirror, with no reflection at its front, absorbs 66.6. With only the radiative loss of a perfect absorber with that gap, the film's efficiency would be 15.0%.", "The shift exceeds the gap that it corrects, so the strength of the absorption near the edge is uncertain."], "on_the_method": {"known_error": "Our tests don't cover a spectrum that fails its checks."}}, "run_times": {"this_property": ["HSE06 single point with band energies, 2 runs (4 atoms, 6×6×6 k-mesh): 7 s (bands at 2 k-points) and 18 s (bands at 1 k-point) on 16 vCPUs.", "r²SCAN single point with independent-particle optics (4 atoms, 8×8×8 k-mesh, 60 bands, k·p interpolation between the k-points): 14 s on 4 vCPUs (Intel Xeon).", "r²SCAN single point with independent-particle optics (4 atoms, 8×8×8 k-mesh, 1 k-point for the optics, 21 empty bands): 15 s on 4 vCPUs (Intel Xeon).", "Together these used 8.6 vCPU-minutes."]}}